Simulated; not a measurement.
{"formula": "CoPS3", "space_group": "C2/m", "property": "sound speeds, the Debye temperature, and rough estimates of the thermal conductivity", "method": {"name": "Christoffel's equation for sound, starting from the crystal as relaxed in rev-vdW-DF2", "program": "VASP 6.6.1", "run_in": "rev-vdW-DF2", "by_quantity": ["Debye temperature, longitudinal speed of sound, transverse speed of sound: rev-vdW-DF2, from the elastic constants"], "in_general": "The elastic constants, from strained cells in the ground state's own method, give the speeds and the Debye temperature. Cahill's model gives the conductivity of a glass, and Slack's formula a rough one for the crystal, with no scattering calculated and the anharmonicity guessed from Poisson's ratio. In our test on 51 measured crystals, with r²SCAN's elastic constants, Slack's was typically off by a factor of 2.6, either way. The ground state's own program gives the stresses. Our own scripts fit the elastic constants to them, and apply the published formulas."}, "structure": {"cell": {"a": 5.806, "b": 10.034, "c": 6.284, "beta": 107.62}, "sites": [["Co", "4g", 0, 0.1672, 0], ["P", "4i", 0.4379, 0, 0.8129], ["S", "4i", 0.2074, 0, 0.2272], ["S", "8j", 0.2413, 0.1832, 0.773]], "relaxed_in": "rev-vdW-DF2", "starting_structure": "a calculated one from the Materials Project"}, "values": {"longitudinal_sound_speed_of_a_polycrystal_in_km/s": 4.27, "shear_sound_speed_of_a_polycrystal_in_km/s": 2.2, "Debye_mean_of_the_sound_speeds_in_km/s": 2.12, "highest_sound_speed_in_any_direction_in_km/s": 6.13, "lowest_sound_speed_in_any_direction_in_km/s": 1.08, "acoustic_impedance_of_a_polycrystal_in_MRayl": 15.1, "Debye_temperature_from_the_elastic_constants_in_K": 243, "least_lattice_thermal_conductivity_at_300_K_by_Cahill's_model_in_W/(m_K)": 0.67, "lattice_thermal_conductivity_at_300_K_by_Slack's_formula_in_W/(m_K)": null}, "notes_on_the_results": {"notes": ["Sound, from the elastic constants by VASP's rev-vdW-DF2: in a polycrystal 4.27 km/s lengthwise and 2.20 in shear, from a bulk modulus of 41.7 GPa, a shear modulus of 17.1 GPa and a density of 3.54 g/cm³. Its acoustic impedance is 15.1 MRayl.", "The three waves' speeds in km/s are 6.06, 3.23 and 1.43 along a; 6.13, 3.23 and 1.08 along b; 3.14, 2.09 and 1.47 along c. Over all directions they range from 1.08 to 6.13.", "Debye temperature: 243 K, from a mean speed of 2.12 km/s, which is over the single crystal's directions and weights the slowest waves most.", "Cahill's model gives 0.67 W/(m K) at 300 K for the conductivity that its lattice would have as a glass, which is roughly the least that it could have.", "In rev-vdW-DF2 it is a metal, whose electrons carry and scatter heat, so Slack's estimate is left out."]}, "run_times": {"this_calculation": ["The learned potential PET-OMat, finite-difference Hessian to precondition DFT's relaxation, 8 runs (10 atoms): 11 to 12 s each on 4 vCPUs (AMD EPYC), summing to 94 s.", "VASP, rev-vdW-DF2 relaxation in a fixed cell for the elastic constants, 8 runs (10 atoms, 900 k-points): from 14 min (4 steps) to 46 min (5 steps) on 16 vCPUs, summing to 4.2 h.", "Together these used 68 vCPU-hours."]}}